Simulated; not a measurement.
{"formula": "CaGa2O(BO3)2", "space_group": "R32", "property": "spin–orbit splittings at the band edges", "method": {"name": "r²SCAN with spin–orbit coupling", "program": "dft", "known_error": "In our tests on 11 semiconductors with no atom heavier than tellurium, r²SCAN's split-off energies were typically 5% under the measured ones (in Carrier and Wei, arXiv:cond-mat/0403409), while its gaps are usually too narrow, and its spin splittings have had only one test against measurement (Sakano et al., arXiv:1205.3005)."}, "notes": ["The bands, and so the gap, were made self-consistent with spin–orbit coupling, with no atom moved.", "Coordinates of k are in the reciprocal axes of the conventional cell.", "The remaining notes are on the crystal's structure and ground state.", "The gap in r²SCAN is typically 20 to 30% too narrow, by our tests."], "values": {"r²SCAN_gap_without_the_coupling_eV": 4.57, "r²SCAN_gap_with_the_coupling_eV": 4.57, "valence_top_at": "zone-boundary point k = (0.5, 0, 0.5)", "conduction_bottom_at": "Γ", "valence_spin_splitting_meV": 0, "valence_spin_splitting_coefficient_α_eV_Å": "under 0.05", "conduction_spin_splitting_meV": 0, "conduction_spin_splitting_coefficient_α_eV_Å": "under 0.05"}, "structure": {"cell": {"a": 4.85, "c": 24.282}, "sites": [["Ca", "3a", 0, 0, 0], ["Ga", "6c", 0, 0, 0.4282], ["B", "6c", 0, 0, 0.2688], ["O", "3b", 0, 0, 0.5], ["O", "18f", 0.0198, 0.2923, 0.2708]], "relaxed_in": "r²SCAN", "starting_structure": "a calculated one, made by putting other elements into a structure from the Materials Project or the Crystallography Open Database and relaxing it with the learned potential PET-OMat"}, "ground_state": {"method": "r²SCAN", "program": "dft", "energy_above_hull_meV_per_atom": 47, "magnetic_order": "none"}, "notes_on_the_results": {"notes": ["Without the coupling, neither edge is a threefold level that lies clear of the other bands, so no split-off energy is given.", "Spins at the valence edge: the band's two branches lie within 1 meV of each other. Near the zone-boundary point k = (0.5, 0, 0.5) they have no splitting that is linear in k, or one with a coefficient under 0.05 eV Å. The fit gives about 0.006, which is too small to be resolved here.", "Spins at the conduction edge: the band's two branches lie within 1 meV of each other. Near Γ they have no splitting that is linear in k, or one with a coefficient under 0.05 eV Å."]}, "run_times": {"this_property": ["r²SCAN+SOC single point with band energies (12 atoms, 64 k-points, with a search for the band edges over many further k-points): 16 s on 16 vCPUs (AMD EPYC)."]}}